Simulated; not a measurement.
{"series": "Films of TaN (WC type) with diffuse faces", "what_changes": "the face and the current's direction", "about": "These values are gathered from the members' own records, and the series may have further members that aren't given here. A pair of members is compared in the methods that have both. The methods disagree on it if two put it in opposite orders, each by more than any stated margin, and it's otherwise too close to tell if one is within that margin. Signs are counted likewise. A percentage is null where the mean size is within the margin. Agreement between methods doesn't show that they're right.", "quantities": [{"quantity": "the resistivity at 10 nm and 295 K, in µΩ cm", "methods_and_checks": ["Plane-wave PAW DFT, on perfect crystals, each at its functional's own 0 K lattice. Each film or square line is a flawless single crystal at 295 K, with the bulk's bands, and with walls that are assumed to scatter every electron diffusely. Grain boundaries, liners, surface states and confinement are left out, so the narrowest widths only show that model's limit. It's solved in the relaxation-time approximation, in which each state takes the transport time of the nearest patch of the Fermi surface in the bulk's full Boltzmann solution for scattering by phonons. A mean is over 192 evenly spread orientations, as for long grains in series. This model passed its lab check on elemental metals' films. With diffuse faces the main method differed from 16 measured rises in resistivity of thin single-crystal films, of 6 elemental metals and nearly all from one laboratory, by 39% on average (12 too low), where our limit for passing is 50%, and gave about half of the one magnet's. It differed from 12 less certain values by a factor of 1.5 on average. An earlier study of this model missed a stricter limit on more films. Lines are unchecked. No compound has a firm check. The indices count a conventional cell whose a, b and c are 2.94, 2.94 and 2.88 Å."], "members": [{"member": "(0001), with the current along [11-20]", "r²SCAN": 99.7, "PBEsol": 78.4, "RPBE": 91.6, "r²SCAN with spin–orbit coupling": 309.0}, {"member": "(0001), with the current at right angles to [11-20]", "r²SCAN": 99.7, "PBEsol": 78.4, "RPBE": 91.6, "r²SCAN with spin–orbit coupling": 309.0}, {"member": "(10-10), with the current along [0001]", "r²SCAN": 226.0, "PBEsol": 154.0, "RPBE": 188.0, "r²SCAN with spin–orbit coupling": 339.0}, {"member": "(10-10), with the current at right angles to [0001]", "r²SCAN": 120.0, "PBEsol": 91.8, "RPBE": 108.0, "r²SCAN with spin–orbit coupling": 339.0}, {"member": "(11-20), with the current along [0001]", "r²SCAN": 225.0, "PBEsol": 155.0, "RPBE": 189.0, "r²SCAN with spin–orbit coupling": 335.0}, {"member": "(11-20), with the current at right angles to [0001]", "r²SCAN": 120.0, "PBEsol": 94.4, "RPBE": 109.0, "r²SCAN with spin–orbit coupling": 321.0}, {"member": "(10-11), with the current along [-12-10]", "r²SCAN": 111.0, "PBEsol": 87.1, "RPBE": 101.0, "r²SCAN with spin–orbit coupling": 330.0}, {"member": "(10-11), with the current at right angles to [-12-10]", "r²SCAN": 188.0, "PBEsol": 132.0, "RPBE": 159.0, "r²SCAN with spin–orbit coupling": 370.0}], "agreement": {"margin": 2.0, "all methods": {"on_each_member's_sign": {"agree": 8, "disagree": 0}, "on_each_pair's_order": {"agree": 20, "disagree": 5, "too_close_to_tell": 3}}, "PBEsol against r²SCAN": {"on_each_member's_sign": {"agree": 8, "disagree": 0}, "on_each_pair's_order": {"agree": 25, "disagree": 0, "too_close_to_tell": 3}, "mean_difference": -39.8, "mean_absolute_difference_as_percent_of_the_mean_size": 26.8, "mean_absolute_difference_in_changes_between_members_as_percent_of_their_mean_size": 40.0}, "RPBE against r²SCAN": {"on_each_member's_sign": {"agree": 8, "disagree": 0}, "on_each_pair's_order": {"agree": 25, "disagree": 0, "too_close_to_tell": 3}, "mean_difference": -19.0, "mean_absolute_difference_as_percent_of_the_mean_size": 12.8, "mean_absolute_difference_in_changes_between_members_as_percent_of_their_mean_size": 23.4}, "r²SCAN with spin–orbit coupling against r²SCAN": {"on_each_member's_sign": {"agree": 8, "disagree": 0}, "on_each_pair's_order": {"agree": 20, "disagree": 4, "too_close_to_tell": 4}, "mean_difference": 183.0, "mean_absolute_difference_as_percent_of_the_mean_size": 123.0, "mean_absolute_difference_in_changes_between_members_as_percent_of_their_mean_size": 79.4}}}]}